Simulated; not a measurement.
{"formula": "C3H6NO5PZn", "space_group": "P2_1/c", "property": "Bader charges", "method": {"name": "r²SCAN+rVV10, with Bader's analysis of the density", "program": "our DFT code", "known_error": "In our tests on over 100 crystals, our DFT code's and VASP's mean charges of an element differed by 0.01 e in the median, and by about 0.3 e at most, in perchlorates, where our DFT code's match a calculation with all the electrons."}, "notes": ["Sites are numbered by element in the order of the structure's list, and are given only where an element's atoms differ by 0.05 e or more.", "A Bader charge is not an oxidation state: in a salt it's usually smaller, and in an alloy it also counts how the atoms share the space.", "Our own script averages the atoms' charges, and gives any maximum of the density on a bond between two like atoms of a non-metal or metalloid to those atoms.", "The remaining notes are on the crystal's structure and ground state.", "The gap in r²SCAN+rVV10 is typically 20 to 30% too narrow, by our tests."], "values": {"mean_charges_e": {"N": -1.15, "H": 0.29, "Zn": 1.41, "C": 0.47, "P": 3.7, "O": -1.42}, "charges_of_unlike_sites_e": {"H1": 0.04, "H2": 0.51, "H3": 0.51, "H4": 0.05, "H5": 0.12, "H6": 0.52, "C1": 1.75, "C2": 0.3, "C3": -0.64, "O1": -1.28, "O2": -1.27, "O3": -1.53, "O4": -1.51, "O5": -1.51}, "mean_basin_volumes_Å3": {"N": 12.2, "H": 4.7, "Zn": 11.3, "C": 7.4, "P": 3.3, "O": 17.3}}, "structure": {"cell": {"a": 8.161, "b": 9.777, "c": 8.71, "beta": 108.97}, "sites": [["N", "4e", 0.192, 0.0482, 0.4317], ["H", "4e", 0.1233, 0.5311, 0.6186], ["H", "4e", 0.1063, 0.5328, 0.8933], ["H", "4e", 0.1516, 0.1048, 0.513], ["H", "4e", 0.2237, 0.1085, 0.0554], ["H", "4e", 0.3098, 0.2049, 0.3395], ["H", "4e", 0.3104, 0.0062, 0.4948], ["Zn", "4e", 0.346, 0.6864, 0.3577], ["C", "4e", 0.0319, 0.2125, 0.2215], ["C", "4e", 0.2015, 0.1339, 0.2933], ["C", "4e", 0.2285, 0.0438, 0.1595], ["P", "4e", 0.4342, 0.5464, 0.7207], ["O", "4e", 0.0328, 0.1831, 0.6397], ["O", "4e", 0.0978, 0.6594, 0.2519], ["O", "4e", 0.4415, 0.6341, 0.5801], ["O", "4e", 0.4232, 0.5608, 0.2254], ["O", "4e", 0.4401, 0.6323, 0.8697]], "relaxed_in": "r²SCAN+rVV10", "starting_structure": "a measured one from the Crystallography Open Database"}, "ground_state": {"method": "r²SCAN+rVV10", "program": "our DFT code", "energy_above_hull_meV_per_atom": 133, "magnetic_order": "none"}, "run_times": {"this_property": ["Our DFT code, r²SCAN+rVV10 single point with Bader charges (68 atoms, 60 k-points): 57 s on 16 vCPUs (AMD EPYC)."]}}